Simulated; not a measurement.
{"formula": "Pd5RhTe12", "space_group": "C2/m", "property": "Bader charges", "method": {"name": "r²SCAN+rVV10, with Bader's analysis of the density", "program": "our DFT code", "known_error": "In our tests on over 100 crystals, our DFT code's and VASP's mean charges of an element differed by 0.01 e in the median, and by about 0.3 e at most, in perchlorates, where our DFT code's match a calculation with all the electrons."}, "notes": ["A Bader charge is not an oxidation state: in a salt it's usually smaller, and in an alloy it also counts how the atoms share the space.", "Our own script averages the atoms' charges, and gives any maximum of the density on a bond between two like atoms of a non-metal or metalloid to those atoms.", "Electrons between the atoms, as in an electride, count as an atom's unless the density has a maximum there.", "The values leave out spin–orbit coupling."], "values": {"mean_charges_e": {"Pd": -0.16, "Rh": -0.2, "Te": 0.08}, "mean_basin_volumes_Å3": {"Pd": 17.9, "Rh": 17.8, "Te": 29.3}}, "structure": {"cell": {"a": 6.931, "b": 12.007, "c": 11.266, "beta": 101.6}, "sites": [["Pd", "2a", 0, 0, 0], ["Pd", "4g", 0, 0.3336, 0], ["Pd", "4h", 0, 0.1666, 0.5], ["Rh", "2d", 0, 0.5, 0.5], ["Te", "4i", 0.1317, 0, 0.3774], ["Te", "4i", 0.2925, 0, 0.8732], ["Te", "8j", 0.1242, 0.3359, 0.3775], ["Te", "8j", 0.2081, 0.1663, 0.126]], "relaxed_in": "r²SCAN+rVV10", "starting_structure": "a calculated one from the Alexandria database"}, "ground_state": {"method": "r²SCAN+rVV10", "program": "our DFT code", "energy_above_hull_meV_per_atom": 30, "magnetic_order": "none"}, "run_times": {"this_property": ["Our DFT code, r²SCAN+rVV10 single point with Bader charges (18 atoms, 192 k-points): 49 s on 16 vCPUs (Intel Xeon)."]}}